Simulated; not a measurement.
{"step": "SiHCl* → SiH* + Cl*", "face": "CoSi₂(110)", "about": "Part of a network of reactions for the thermal atomic layer deposition of CoSi2 on itself. The slab was cut from the crystal at rev-vdW-DF2's lattice (a = 5.349 Å), and is 7.6 Å thick, with its lowest 60% of atoms held and Co and Si outermost. In rev-vdW-DF2 its surface energy is 16% above that of the lowest face that was tried, (111), at chemical potentials midway between those of the film's equilibria with its two neighbouring solids. In rev-vdW-DF2's tests of this slab with Cl, CO and an adatom, a finer k-mesh than the energies' moved an energy of adsorption by up to 0.03 eV (1.8%), a wider cell (where the site was the same) by 0.02 eV (1.3%), and more held layers by 0.03 eV (1.8%), where the percentages are of those energies' mean size.", "method": "Plane-wave PAW DFT in our DFT code. rev-vdW-DF2 made the structures and vibrations, from starts that learned potentials proposed, and r²SCAN+rVV10, optB88-vdW and RPBE are single points on those structures. optB88-vdW is close kin to rev-vdW-DF2, so their agreement shows little, and RPBE has no dispersion, so it binds large fragments too weakly. A star marks what is adsorbed. Each fragment is alone in its cell on a clean face, where a film that grows is crowded and rough. Energies are electronic, with no zero-point energy unless they say so. The slab is Co30Si60, with its lowest 54 atoms held, in a cell of 1.21 nm² by 25 Å, with a dipole correction. Its k-mesh is 2×2 shifted for structures and 3×3 shifted for energies, which are extrapolated from a Gaussian smearing of 0.2 eV. Each energy had a search for lower electronic states. rev-vdW-DF2's also tested for a magnet, and the other methods have spin only where it found one. Wavenumbers are with the slab held still, so by the reduced mass the stretch of a bond to one of its atoms is too low, by up to about half where that atom is much the lighter. Reactants and products are each at their lowest found, and apart, from runs that aren't among those timed here. Atoms count as bonded within 1.22 times the sum of their covalent radii plus 0.1 Å, and hollows of different stacking aren't told apart.", "search": "The learned potential PET-MAD began 18 scans and 40 guesses with the bonds half made, and refined the lowest, which it also tried at 24 other places. Another learned potential climbed from 32 copies of the lowest tops. DFT tried 4 of the lowest paths, and a lower one may exist. Moves between sites and conformers are taken to be faster than the step. One calculator jumped between all these structures, which is the likely cause of any warning on its trajectory's energy.", "known_errors": ["Against 15 barriers of small molecules on Ru, Rh, Ir and NiAl, derived from measurements (three are those of functionals that match molecular beams, one of them RPBE), the mean absolute error was 0.41 eV (46% of the mean size) in rev-vdW-DF2, 0.50 (55%) in r²SCAN+rVV10, 0.35 (39%) in optB88-vdW and 0.16 (18%) in RPBE. On average rev-vdW-DF2 put the 7 from the gas 0.56 eV (77%) too low, the 5 splittings on the surface 0.29 eV (31%) too low and the 3 recombinations 0.28 eV (22%) too high. In rev-vdW-DF2, 29 differences between them of over 0.2 eV (0.87 on average) were 58% off, and 86% had the right sign. So rev-vdW-DF2 missed our pass mark (0.2 eV and 25%, with differences under 50% off and 85% right in sign). RPBE met it. Trends between faces are barely tested. No measured case had a halogen, a precursor or a large ligand, or was on Mo or a silicide.", "A random 162 steps were searched again on PET-MAD alone, about three times as hard and from another seed. In rev-vdW-DF2 its top was over 0.1 eV lower (about 14% of a typical barrier) in 24, and that much higher in 11. Only 10 of the lower ones were converged saddles that lead to the products, and those were at most 0.5 eV lower.", "As a test of the program alone, VASP made r²SCAN+rVV10 single points on the same structures for 1099 steps of smaller fragments without spin. Its barriers differed from our DFT code's by a mean 0.004 eV (0.6% of their mean size), and by at most 0.03."], "outcome": "The top is a saddle that was converged on DFT's forces, with a negative curvature along its mode. DFT relaxations from its two sides gave the structures before and after it. Those could stop at 0.05 eV/Å, so either may be a shelf and no true minimum.", "top_above_the_reactants_eV": {"rev-vdW-DF2": 0.28, "r²SCAN+rVV10": 0.28, "optB88-vdW": 0.37, "RPBE": 0.32, "range": "0.09 eV, 29% of their mean size (0.09 eV without RPBE)"}, "reaction_energy_eV": {"rev-vdW-DF2": -0.4, "r²SCAN+rVV10": -0.63, "optB88-vdW": -0.25, "RPBE": -0.32, "range": "0.38 eV, 95% of their mean size (0.38 eV without RPBE)", "signs": "agree"}, "rates": {"about": "By transition-state theory, at kT/h over the highest in free energy of the top and the two sides, with no tunnelling, diffusion or count of equivalent paths. Where two fragments meet, a constant is per site, and is to be multiplied by both coverages. The adsorbate's atoms vibrate harmonically on a rigid slab, with imaginary modes and those under 50 cm⁻¹ raised to that, which understates the entropy of what is loosely bound.", "°C": [200, 300, 400], "forward": {"rev-vdW-DF2_zero_point_change_to_the_top_eV": -0.03, "rev-vdW-DF2_prefactor_over_the_top_at_300_°C_per_s": "3.0e+12", "log10_rate_constant_per_s": {"rev-vdW-DF2": [9.8, 10.3, 10.6], "r²SCAN+rVV10": [9.8, 10.3, 10.6], "optB88-vdW": [8.9, 9.5, 10.0], "RPBE": [9.4, 10.0, 10.4], "range": [0.9, 0.8, 0.6], "range_without_RPBE": [0.9, 0.8, 0.6]}}, "backward": {"rev-vdW-DF2_zero_point_change_to_the_top_eV": -0.01, "rev-vdW-DF2_prefactor_over_the_top_at_300_°C_per_s": "9.4e+12", "log10_rate_constant_per_s": {"rev-vdW-DF2": [5.9, 7.1, 8.0], "r²SCAN+rVV10": [3.4, 5.1, 6.3], "optB88-vdW": [6.5, 7.6, 8.4], "RPBE": [6.3, 7.5, 8.3], "range": [3.1, 2.5, 2.1], "range_without_RPBE": [3.1, 2.5, 2.1]}}}, "in_rev-vdW-DF2": {"apart": {"SiHCl*": "Si to 1 Co and 2 Si", "Cl*": "Cl to 1 Co and 1 Si", "SiH*": "Si to 2 Co and 4 Si"}, "along_the_path": {"before": {"eV_against_the_top_on_the_structures_mesh": -0.11, "parting_Si1–Cl3_Å": 2.18, "bonded": "Si to 1 Co and 2 Si; Cl to 1 Co"}, "top": {"eV_against_the_top_on_the_structures_mesh": 0.0, "parting_Si1–Cl3_Å": 2.6, "bonded": "Si to 1 Co and 4 Si; Cl to 1 Co"}, "after": {"eV_against_the_top_on_the_structures_mesh": -0.71, "parting_Si1–Cl3_Å": 4.1, "bonded": "Si to 2 Co and 4 Si; Cl to 1 Co and 1 Si"}}, "at_the_top": {"bonds_to_the_slab_Å": {"Si1–Co(s)": [2.44], "Si1–Si(s)": [2.52, 2.52, 2.85, 2.86], "Cl3–Co(s)": [2.31]}, "own_bonds_Å": {"Si1–H2": 1.49, "Si1–Cl3": 2.6}, "bader_charge_e": -0.25, "bader_charges_e": {"Si1": 0.89, "H2": -0.58, "Cl3": -0.55}, "work_function_eV": {"clean": 5.09, "with_it": 5.26}, "d_band_centre_of_the_bonded_atoms_when_clean_eV": -1.17, "largest_move_of_a_slab_atom_Å": 0.22, "wavenumbers_cm-1": "110i 66 85 182 238 266 451 659 2144", "structure_Å": "Si1 0.00 0.00 1.33; H2 0.44 0.16 2.74; Cl3 -2.20 -0.77 2.48; Co(s) -2.04 -0.70 0.18; Si(s) -0.14 -2.14 0.00; Si(s) -1.44 1.60 0.00; Si(s) 2.18 -1.25 -0.01; Si(s) 0.95 2.34 -0.01"}}, "run_times": ["a search for a fragment's poses with the learned potential PET-MAD (93 atoms): 161 s on 16 vCPUs (AMD EPYC).", "a search for a step's saddles with the learned potential PET-MAD (93 atoms): 627 s on 16 vCPUs (AMD EPYC).", "rev-vdW-DF2 search for a saddle and its ends in our DFT code, with the learned potential PET-MAD choosing the steps, 2 runs (93 atoms): 382 to 891 s each on 16 vCPUs (AMD EPYC).", "rev-vdW-DF2 relaxation of a slab in our DFT code (90 atoms): 25 s on 16 vCPUs (AMD EPYC).", "rev-vdW-DF2 single point on a slab in our DFT code, with a search for lower electronic states, 3 runs (90 to 93 atoms): 59 to 490 s each on 16 vCPUs (AMD EPYC, Intel Xeon).", "r²SCAN+rVV10 single point on a slab in our DFT code, with a search for lower electronic states, 2 runs (90 to 93 atoms): 132 to 199 s each on 16 vCPUs (AMD EPYC, Intel Xeon).", "optB88-vdW single point on a slab in our DFT code, with a search for lower electronic states, 2 runs (90 to 93 atoms): 61 to 154 s each on 16 vCPUs (AMD EPYC, Intel Xeon).", "RPBE single point on a slab in our DFT code, with a search for lower electronic states, 2 runs (90 to 93 atoms): 35 to 38 s each on 16 vCPUs (AMD EPYC).", "searches for saddles and their ends with a learned potential, and not DFT (93 atoms): 19 s on one shared H100.", "rev-vdW-DF2 force constants of an adsorbate by finite differences in our DFT code (93 atoms): 185 s on 16 vCPUs (AMD EPYC)."]}